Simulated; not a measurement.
{"formula": "Ba3Cu2Sn4", "space_group": "C2/m", "property": "relaxed structure and formation energy", "method": {"name": "r²SCAN", "program": "dft", "known_error": "On alloys and other crystals with few anions or none in our tests, it missed measured formation enthalpies by 0.05 eV per atom and volumes by 1.5% on average. Its competing phases and elements may have used any of our builds. Put on one zero, their energies agreed within 0.13 meV per atom in nine of ten, but about one magnetic run in fifty ended in another state."}, "notes": ["A learned potential took the relaxation's first steps, and DFT finished it. No distortion of lower symmetry was looked for, except any that an order of spins or orbitals brings, so the crystal may be unstable against one.", "The values with spin–orbit coupling rest on a further run, with no atom moved. All the others leave it out.", "The hull is built from a list of measured and predicted phases of these elements, in the same method. Most of those were relaxed by a learned potential and then loosely by DFT, which in a few left the potential's cell as it was.", "In our tests the cohesive energies of 22 transition metals missed by 0.4 eV per atom on average, and a compound carries its elements' errors in proportion.", "The states at the Fermi level are averaged over about 0.1 eV.", "A label such as Ba1 counts that element's sites, in the structure's order.", "The formation energy is relative to bcc Ba, fcc Cu and grey Sn.", "Our list of phases has no other structure of this formula, so none was compared.", "r²SCAN puts grey tin, the reference for Sn, about 0.1 eV per atom too far below white tin, the metal (against the real difference in Mehl et al., arXiv:2010.07168). So a metal's formation energy can be about 0.1 eV too high for each Sn atom, as our fit to measured intermetallics also finds, with a wide scatter. That changes its energy above the hull only where elemental Sn is a competing phase."], "structure": {"cell": {"a": 13.074, "b": 4.635, "c": 9.545, "beta": 95.28}, "sites": [["Ba", "2a", 0, 0, 0], ["Ba", "4i", 0.3385, 0, 0.3388], ["Cu", "4i", 0.3928, 0, 0.7155], ["Sn", "4i", 0.0603, 0, 0.3794], ["Sn", "4i", 0.2829, 0, 0.9263]], "relaxed_in": "r²SCAN", "before_relaxation": {"source": "a calculated one from the Alexandria database", "space_group": "C2/m", "cell": {"a": 13.12, "b": 4.692, "c": 9.6, "beta": 95.56}, "sites": [["Ba", "2a", 0, 0, 0], ["Ba", "4i", 0.3386, 0, 0.3393], ["Cu", "4i", 0.3941, 0, 0.7156], ["Sn", "4i", 0.0602, 0, 0.3785], ["Sn", "4i", 0.282, 0, 0.925]]}}, "values": {"formation_energy_eV_per_atom": -0.568, "energy_above_hull_meV_per_atom": 40, "cohesive_energy_eV_per_atom": 3.56, "band_gap_eV": 0.0, "states_at_fermi_level_per_eV_per_atom": 0.61, "unenhanced_sommerfeld_coefficient_mJ_per_K2_per_mol_of_atoms": 1.43, "density_g_per_cm3": 5.85, "volume_Å3_per_atom": 32.0, "magnetic_order": "none", "formation_energy_with_spin_orbit_eV_per_atom": -0.571, "band_gap_with_spin_orbit_eV": 0.0, "states_at_fermi_level_with_spin_orbit_per_eV_per_atom": 0.62, "dimensions_of_bonding": 3, "is_polar": false, "nearest_neighbours_Å": {"Cu–Sn": 2.58, "Ba–Cu": 3.6, "Ba–Sn": 3.63}, "neighbours": {"Ba1": "8 Sn (2 at 3.63, 4 at 3.68 and 2 at 3.83 Å) and 4 Cu at 3.74 Å", "Ba2": "4 Cu (2 at 3.60 and 2 at 3.81 Å) and 8 Sn at 3.68 to 3.94 Å", "Cu": "3 Sn at 2.58 Å and 6 Ba (2 at 3.60, 2 at 3.74 and 2 at 3.81 Å)", "Sn1": "2 Cu at 2.58 Å (128° apart), 1 Sn at 2.91 Å and 6 Ba at 3.63 to 3.71 Å", "Sn2": "1 Cu at 2.58 Å, 2 Sn at 2.88 Å and 6 Ba (4 at 3.68, 1 at 3.83 and 1 at 3.94 Å)"}, "lowest_mixture_of_other_formulas": [{"formula": "BaSn", "space_group": "Cmcm", "share_of_atoms": 0.444, "formation_energy_eV_per_atom": -0.846, "structure_is_from": "the Materials Project"}, {"formula": "BaSn2", "space_group": "P-3m1", "share_of_atoms": 0.333, "formation_energy_eV_per_atom": -0.696, "structure_is_from": "the Materials Project"}, {"formula": "Cu", "share_of_atoms": 0.222}], "energy_above_that_mixture_meV_per_atom": 40}, "notes_on_the_results": {"notes": ["The relaxed crystal is itself among the listed phases, one from Alexandria.", "No moments survive from a start with parallel spins."]}, "run_times": {"relaxation_and_ground_state": ["The learned potential PET-MAD, first guess at the structure, which DFT may not use (9 atoms): 12 s on 4 vCPUs (AMD EPYC).", "r²SCAN single point, 2 runs (9 atoms): 14 s (120 k-points, light settings) and 20 s (30 k-points, spin-polarised) on 4 vCPUs (AMD EPYC).", "r²SCAN single point, 2 runs (9 atoms): 9 s (120 k-points, spin-polarised, light settings) and 13 s (384 k-points) on 16 vCPUs (AMD EPYC).", "r²SCAN relaxation (9 atoms, 144 k-points, 5 steps): 14 s on 16 vCPUs (AMD EPYC).", "r²SCAN single point with band energies (9 atoms, 162 k-points, bands at 236 k-points): 18 s on 16 vCPUs (AMD EPYC).", "r²SCAN single point with density of states (9 atoms, 81 k-points, 648-point k-mesh for the density of states): 14 s on 16 vCPUs (AMD EPYC).", "r²SCAN+SOC single point with density of states (9 atoms, 81 k-points, 648-point k-mesh for the density of states): 45 s on 16 vCPUs (AMD EPYC).", "Together these used 33 vCPU-minutes."]}}